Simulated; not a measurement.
{"formula": "MgAlO(PO4)", "space_group": "P2_1/c", "property": "elastic stiffness", "method": {"name": "r²SCAN, from the stresses under strains of about 1% with the atoms relaxed, at 0 K", "program": "dft", "known_error": "In our tests of r²SCAN on semiconductors and insulators without moments, the bulk modulus was typically 6% from the measured one (167 crystals), and the shear modulus 4%, mostly too high (57)."}, "notes": ["The constants are the independent ones, in Voigt's notation, with x along a and y in the plane of a and b.", "The first three moduli are a polycrystal's, as Hill's means of Reuss's and Voigt's bounds, and they give the sound speeds and the Debye temperature. The hydrostatic bulk modulus is a single crystal's, in the limit of zero pressure. The minimum conductivity is Cahill's estimate of what vibrations alone would carry in the same solid fully disordered, at high temperature, and isn't the crystal's.", "An elastically stable crystal can still have unstable vibrations.", "The remaining notes are on the crystal's structure and ground state.", "The gap in r²SCAN is typically 20 to 30% too narrow, by our tests."], "structure": {"cell": {"a": 7.125, "b": 10.326, "c": 5.262, "beta": 90.31}, "sites": [["Mg", "4e", 0.0204, 0.1426, 0.0928], ["Al", "4e", 0.3597, 0.1705, 0.6758], ["P", "4e", 0.2208, 0.5936, 0.913], ["O", "4e", 0.0896, 0.685, 0.0598], ["O", "4e", 0.1164, 0.5397, 0.6797], ["O", "4e", 0.2712, 0.2099, 0.9727], ["O", "4e", 0.2781, 0.0166, 0.5916], ["O", "4e", 0.3957, 0.6672, 0.828]], "relaxed_in": "r²SCAN", "starting_structure": "a calculated one from the Materials Project"}, "values": {"bulk_modulus_GPa": 105, "shear_modulus_GPa": 52.6, "young_modulus_GPa": 135, "poisson_ratio": 0.29, "elastically_stable": true, "elastic_constants_GPa": {"C11": 219, "C12": 60.6, "C13": 75.9, "C22": 167, "C23": 61.1, "C33": 177, "C44": 59.1, "C55": 35.9, "C66": 56.9, "C15": -12.6, "C25": 3.3, "C35": -5.3, "C46": 14.1}, "density_g_per_cm3": 2.78, "hydrostatic_bulk_modulus_GPa": 104, "bulk_modulus_bounds_GPa": [104, 107], "shear_modulus_bounds_GPa": [50.4, 54.8], "universal_anisotropy_index": 0.46, "bulk_over_shear_modulus": 2.0, "young_moduli_along_x_y_z_GPa": [175, 139, 140], "linear_compressibilities_along_x_y_z_per_TPa": [2.4, 3.88, 3.31], "longitudinal_sound_speed_km_per_s": 7.94, "transverse_sound_speed_km_per_s": 4.35, "mean_sound_speed_km_per_s": 4.85, "debye_temperature_K": 629, "minimum_lattice_thermal_conductivity_W_per_m_K": 1.8}, "measured": ["Measured on MgAlPO5 (α, monoclinic): density 2.708 g/cm³ (298 K, calculated from X-ray cell).", "Measured on MgAlPO5 (α, monoclinic): density 2.71 g/cm³ (calculated from X-ray cell)."], "ground_state": {"method": "r²SCAN", "program": "dft", "energy_above_hull_meV_per_atom": 2, "magnetic_order": "none"}, "run_times": {"this_property": ["r²SCAN relaxation in a fixed cell for the elastic constants, 9 runs (32 atoms, 48 k-points): from 8 s (2 steps) to 26 s (5 steps) on 16 vCPUs (AMD EPYC), summing to 2.9 min."]}}